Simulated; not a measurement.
{"formula": "Tl6SBr4", "space_group": "P4/mnc", "property": "relaxed structure and formation energy", "method": {"name": "r²SCAN+rVV10", "program": "our DFT code", "known_error": "On compounds with a large volume per atom in our tests, it missed measured formation enthalpies by 0.06 eV per atom and volumes by 1.7% on average. Its competing phases and elements may have used any of our builds. Put on one zero, their energies agreed within 0.13 meV per atom in nine of ten, but about one magnetic run in fifty ended in another state."}, "notes": ["A learned potential took the relaxation's first steps, and DFT finished it. No distortion of lower symmetry was looked for, except any that an order of spins or orbitals brings, so the crystal may be unstable against one.", "The values with spin–orbit coupling rest on a further run, with no atom moved. All the others leave it out. In our tests on six compounds, our DFT code and VASP differed by 0.01 eV per atom on average in the coupling's effect on the formation energy.", "The hull is built from a list of measured and predicted phases of these elements, in the same method. Most of those were relaxed by a learned potential and then loosely by DFT, which in a few left the potential's cell as it was.", "Without spin–orbit coupling, which lowers free atoms of Tl, Pb, Bi and Po, the cohesive energy is too high.", "A label such as Tl1 counts that element's sites, in the structure's order.", "Our list of phases has no other structure of this formula, so none was compared.", "Without spin–orbit coupling, the gap in r²SCAN+rVV10 of a halide of Tl or Pb is typically about 10% too narrow.", "With spin–orbit coupling a gap in r²SCAN+rVV10 is usually too narrow, so it needn't be nearer the real one than the gap without."], "structure": {"cell": {"a": 8.625, "c": 9.327}, "sites": [["Tl", "4e", 0, 0, 0.3053], ["Tl", "8h", 0.1152, 0.3219, 0], ["S", "2a", 0, 0, 0], ["Br", "8g", 0.1628, 0.6628, 0.25]], "relaxed_in": "r²SCAN+rVV10", "before_relaxation": {"source": "a calculated one from the Materials Project", "space_group": "P4/mnc", "cell": {"a": 9.009, "c": 9.567}, "sites": [["Tl", "4e", 0, 0, 0.3004], ["Tl", "8h", 0.1058, 0.3132, 0], ["S", "2a", 0, 0, 0], ["Br", "8g", 0.1699, 0.6699, 0.25]]}}, "values": {"formation_energy_eV_per_atom": -0.82, "energy_above_hull_meV_per_atom": 0, "cohesive_energy_eV_per_atom": 2.92, "band_gap_eV": 1.81, "gap_is_direct": true, "least_direct_gap_eV": 1.81, "density_g_per_cm3": 7.55, "volume_Å3_per_atom": 31.54, "magnetic_order": "none", "formation_energy_with_spin_orbit_eV_per_atom": -0.74, "band_gap_with_spin_orbit_eV": 1.58, "least_direct_gap_with_spin_orbit_eV": 1.58, "dimensions_of_bonding": 3, "is_polar": false, "nearest_neighbours_Å": {"Tl–S": 2.85, "Tl–Br": 3.27}, "neighbours": {"Tl1": "1 S at 2.85 Å, 4 Br at 3.27 Å and 1 Tl at 3.63 Å", "Tl2": "1 S at 2.95 Å, 6 Br (2 at 3.31, 2 at 3.35 and 2 at 3.78 Å) and 1 Tl at 3.66 Å", "S": "6 Tl (2 at 2.85 and 4 at 2.95 Å)", "Br": "8 Tl (6 at 3.27 to 3.35 and 2 at 3.78 Å)"}, "lowest_mixture_of_other_formulas": [{"formula": "TlBr", "space_group": "Pm-3m", "share_of_atoms": 0.727, "formation_energy_eV_per_atom": -0.954, "structure_is_from": "the Materials Project"}, {"formula": "Tl2S", "space_group": "P3", "share_of_atoms": 0.273, "formation_energy_eV_per_atom": -0.418, "structure_is_from": "the Materials Project"}], "energy_above_that_mixture_meV_per_atom": -12}, "measured": ["Measured: formation enthalpy -791.3 kJ/mol, or -0.7456 eV/atom (298 K, EMF).", "Measured: formation enthalpy -791.3 kJ/mol (298 K, EMF)."], "notes_on_the_results": {"notes": ["Through its 1 S and 4 Br, Tl1 shares faces with 4 Tl, edges with 4 Tl, and corners with 13 Tl (Tl–S/Br–Tl 123 to 180°). Through its 1 S and 6 Br, Tl2 shares faces with 7 Tl, edges with 6 Tl, and corners with 13 Tl.", "The formation energy is relative to hcp Tl, orthorhombic S₈ and solid Br₂.", "The relaxed crystal is itself among the listed phases, one from the Materials Project, and the Materials Project or the COD lists a sample in its space group.", "No moments survive from a start with parallel spins.", "The band gap is direct, at Γ."]}, "run_times": {"relaxation_and_ground_state": ["Our DFT code, r²SCAN+rVV10 single point (22 atoms, 3×3×3 k-mesh, spin-polarised): 9 s on 16 vCPUs (AMD EPYC).", "Our DFT code, r²SCAN+rVV10 single point (22 atoms, 3×3×3 k-mesh): 9 s on 4 vCPUs (AMD EPYC).", "Our DFT code, r²SCAN+rVV10 relaxation, 2 runs (22 atoms): 13 s (54 k-points, 3 steps) and 15 s (3×3×3 k-mesh, 7 steps) on 16 vCPUs (AMD EPYC).", "Our DFT code, r²SCAN+rVV10 single point with band energies, 2 runs (22 atoms, 3×3×3 k-mesh): 7 s (bands at 5 k-points) and 30 s (bands at 52 k-points) on 16 vCPUs (AMD EPYC).", "Our DFT code, r²SCAN+rVV10+SOC single point with band energies, 2 runs (22 atoms, 3×3×3 k-mesh): 23 s (bands at 10 k-points) and 28 s (with a search for the band edges over many further k-points) on 16 vCPUs (AMD EPYC).", "Together these used 34 vCPU-minutes."]}}